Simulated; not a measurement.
{"kind": "a ferroelectric domain wall's energy and its barrier to moving", "material": "CuBr", "phase": "wurtzite (P6₃mc), whose non-polar parent has flat hexagonal layers. That phase is assumed, and needn't be the stable one, nor switch in practice", "condition": "a bulk crystal strained across its polar axis, by −3% in both directions, with c relaxed, as in a film", "wall": "180° wall on (11-20), the armchair inversion boundary", "method": "Plane-wave PAW DFT at 0 K, with no applied field and no zero-point energy, in our DFT code, whose builds are named with the runs below. The main method is r²SCAN+rVV10, on whose forces the structures were relaxed. The periodic cell has 60 sites and two walls, and is 29 Å long. Its first two vectors are the single domain's, and its third was free, under that domain's own stress, so that the energies are enthalpies. The two domains were joined at a plane and relaxed, from 3 starts. The learned potential PET-MAD then relaxed 15 shaken or shifted copies of one wall, and DFT tried 1 of the other forms that it found. In these soft halides the lower structures that such a search finds are mostly no single flat wall, as further rows reverse or cations leave their columns, though some are another form of one. So the wall was kept as the plain join relaxed, in every method. The step is a climbing elastic band of 9 images, on which one wall moves by 1.92 Å to its next like place, everywhere at once. PET-MAD relaxed 4 starting paths, and DFT 1 of them, with steps that the potential proposed. All that was done again in r²SCAN and PBEsol, each from its own relaxed crystal. The values in LDA and HSE06 are single points on the main method's structures, stretched to each one's own lattice, which tend to agree better than separate relaxations would. Our DFT code's energies are on a 3×3×1 k-mesh through Γ, where the relaxations had it shifted, at a cutoff of 450 eV (360 in HSE06). Its search for lower electronic states was on for each of those points, which were closed shells, without spin. A real wall moves far more easily, by small nuclei and with the help of heat.", "numerical_checks": "In a few early wurtzites and PbTiO₃, VASP's wall energies and barriers on the same structures lay within 3% of these. In 19 walls a search three times as wide changed no energy by over 0.1%, and lowered no barrier by over 3.4 mJ/m² (7%). In short cells of 17 wurtzites and PbTiO₃ the RPA's wall energies lay 3 to 14% over r²SCAN's, and its barriers within 9%. In AgI, CuI and CuBr its energies were 25 to 290% higher, and its barriers up to 41%. In nine fluorites its energies lay within 3%, but for the Pbca wall's, which were about 10 mJ/m² (35 to 71%) lower, and its barriers were up to 54% higher. In longer cells GaN's values moved by under 1%, and the energy and barrier of PbTiO₃'s 90° wall by 1.5 and 11%.", "series": ["The 180° wall on (11-20), the armchair inversion boundary, in bulk CuBr that is strained across its polar axis, changing the biaxial strain"], "lab_check": "No measured barrier or binding energy was found, nor any directly measured wall energy, so those are unchecked. The main method met five of six marks on walls' structure and gap, which were set beforehand. At GaN's (10-10) wall one domain's Ga layers lie 7.5 pm along c from the other's N layers, against a measured 8 ± 1 (7% less), and the wall expands by 4.7 pm, against 0 ± 4, which is the miss (1.7% of the planes' spacing; Labat et al., doi:10.1021/acsnano.5b03857). That plane is lower than (11-20), as is seen. The gap there is unchanged within 0.4%, where luminescence suggests a fall of 0.55% (arXiv:1607.04036). That met its mark only barely, so small changes of a gap shouldn't be trusted. In GaN with 31% Sc, the steps between facing columns are 2% larger for the metals, and 15% smaller for N, than those imaged in a film that its authors modelled at that share (arXiv:2312.08645).", "doubts": ["Some of these results are doubtful; see the notes after them."], "wall_energy_mJ_per_m2": {"r²SCAN+rVV10": -1.9, "r²SCAN": 5.9, "PBEsol": -3.3, "LDA": 1.7, "HSE06": 73.0}, "lower_structures_that_aren't_counted": "The search, or a dip in a band, lowered the cell by 14 mJ/m² in r²SCAN+rVV10, 64 mJ/m² in r²SCAN and 20 mJ/m² in PBEsol, so the plain join is only metastable there.", "barrier_to_one_step_mJ_per_m2": {"r²SCAN+rVV10": 45.6, "r²SCAN": 52.1, "PBEsol": 51.0, "LDA": 64.1, "HSE06": 65.9}, "agreement": "The methods disagree on the sign of the wall's energy, and span 105% of the largest value. The methods agree on the sign of the barrier, and span 31% of the largest value.", "frame": "The wall lies in the xy plane, with the domain A above it and B below, and a step moves it upwards, so that B grows. From the non-polar parent, A's cations are shifted against its anions towards +x, and B's towards −x, and at a 90° wall both towards +z as well. A row is a line of atoms along x.", "in_r²SCAN+rVV10": {"single_domain": {"lattice_Å": {"a": 3.833, "c": 6.76}, "tensile_stress_GPa": {"a": -2.0, "c": 0.0}, "change_of_polarisation_as_the_wall_passes_by_Berry_phases_µC_per_cm2": 69.3}, "expansion_across_the_wall_pm": -8, "offset_of_A's_cation_lattice_from_B's_along_x_and_y_pm": [232, 0], "rows_across_the_wall": {"columns": "element, height above the wall (Å), shift along x (Å) from the middle of its three anions in the basal plane and the two along c", "rows": ["Cu -6.7 -0.995", "Cu -6.7 -0.995", "Cu -4.8 -1.006", "Cu -4.8 -1.007", "Cu -2.9 -0.982", "Cu -2.9 -0.982", "Cu -1.0 -1.081", "Cu -1.0 -1.082", "Cu 1.0 1.082", "Cu 1.0 1.081", "Cu 2.9 0.982", "Cu 2.9 0.982", "Cu 4.8 1.005", "Cu 4.8 1.005", "Cu 6.7 0.998", "Cu 6.7 0.998"]}, "bonds_and_charges": {"about": "An ion's neighbours are the counter-ions within 1.27 times the mean of its three shortest bonds.", "in_a_domain": {"Cu": {"ions_by_number_of_neighbours": {"4": 2}, "shortest_mean_longest_bond_Å": [2.382, 2.416, 2.428], "least_and_most_Bader_charge": [0.53, 0.53]}, "Br": {"least_and_most_Bader_charge": [-0.53, -0.53]}}, "within_2.9_Å_of_the_wall": {"Cu": {"ions_by_number_of_neighbours": {"4": 8}, "shortest_mean_longest_bond_Å": [2.379, 2.431, 2.557], "least_and_most_Bader_charge": [0.5, 0.53]}, "Br": {"least_and_most_Bader_charge": [-0.52, -0.51]}}, "the_same_at_the_top_of_the_step": {"Cu": {"ions_by_number_of_neighbours": {"4": 6}, "shortest_mean_longest_bond_Å": [2.339, 2.456, 2.983], "least_and_most_Bader_charge": [0.48, 0.53]}, "Br": {"least_and_most_Bader_charge": [-0.52, -0.49]}}}, "step": {"wall's_area_in_the_cell_Å2": 44.9, "images'_energies_meV": [0, 51, 130, -12, 18, -36, 18, -12, 130, 51, 0], "share_of_the_step's_dipole_by_formal_charges": [0.0, 0.0, 0.05, 0.17, 0.38, 0.5, 0.63, 0.83, 0.95, 1.0, 1.0], "furthest_move": "Cu, by 2.27 Å", "order": "The cell's 2 moving rows go one after another."}}, "in_r²SCAN": {"lattice_Å": {"a": 3.863, "c": 6.779}, "tensile_stress_GPa": {"a": -2.1, "c": 0.0}, "change_of_polarisation_as_the_wall_passes_by_Berry_phases_µC_per_cm2": 67.6}, "in_PBEsol": {"lattice_Å": {"a": 3.818, "c": 6.694}, "tensile_stress_GPa": {"a": -2.2, "c": 0.0}, "change_of_polarisation_as_the_wall_passes_by_Berry_phases_µC_per_cm2": 68.8}, "band_edges": {"about": "On the k-mesh, with the potentials lined up in the middles of the domains.", "r²SCAN+rVV10": {"gap_of_a_single_domain_eV": 0.952, "gap_of_the_cell_with_walls_eV": 0.974, "shifts_of_its_valence_and_conduction_edges_eV": [-0.04, -0.02]}, "HSE06": {"gap_of_a_single_domain_eV": 2.211, "gap_of_the_cell_with_walls_eV": 2.207, "shifts_of_its_valence_and_conduction_edges_eV": [-0.05, -0.05]}}, "structure_in_r²SCAN+rVV10": {"about": "The atoms within 5.5 Å of the plane where the domains were joined, in Å.", "cell": [[6.76, 0.0, 0.0], [0.0, 6.638, 0.0], [0.003, 3.318, 28.589]], "atoms": ["Cu -1.292 2.128 -4.768", "Cu 2.087 4.291 -4.768", "Br -0.291 4.335 -4.743", "Br 3.089 2.084 -4.743", "Cu -1.261 5.456 -2.806", "Cu 2.119 0.961 -2.808", "Br -0.267 1.022 -2.857", "Br 3.113 5.394 -2.856", "Cu -1.305 2.147 -0.970", "Cu 2.074 4.268 -0.970", "Br -0.303 4.349 -0.886", "Br 3.078 2.067 -0.887", "Cu 1.058 5.463 0.971", "Cu 4.436 0.952 0.970", "Br 0.054 1.027 0.884", "Br 3.434 5.387 0.884", "Cu 1.010 2.137 2.803", "Cu 4.390 4.277 2.802", "Br 0.016 4.341 2.857", "Br 3.396 2.074 2.857", "Cu 1.038 5.441 4.774", "Cu 4.418 0.974 4.774", "Br 0.037 1.012 4.736", "Br 3.417 5.403 4.736"]}, "notes_on_the_results": {"doubts": ["The values are those of the plain join, though the search found a lower structure in at least one functional.", "In r²SCAN+rVV10: The band passes a form that lies at least 36 meV below both its ends (21% of its height), which the values leave out.", "In r²SCAN: The band passes a form that lies at least 23 meV below both its ends (13% of its height), which the values leave out.", "In PBEsol: The band passes a form that lies at least 52 meV below both its ends (26% of its height), which the values leave out.", "A barrier is its band's top over that join, and the images can step over a well. "]}, "run_times": ["r²SCAN+rVV10 relaxation of the unit cell in our DFT code, with starts or steps proposed by the learned potential PET-MAD, and its Berry phases, 2 runs (4 atoms): 33 to 62 s each on 8 vCPUs (AMD EPYC, Intel Xeon).", "r²SCAN+rVV10 relaxations and elastic bands of a clean wall in our DFT code, with starts or steps proposed by the learned potential PET-MAD, 2 runs (60 atoms): 685 to 2,955 s each on 16 vCPUs (AMD EPYC, Intel Xeon).", "r²SCAN+rVV10 single points in our DFT code, with a search for lower electronic states (60 atoms): 193 s on 16 vCPUs (Intel Xeon 6975P-C).", "LDA relaxation of the unit cell in our DFT code, with starts or steps proposed by the learned potential PET-MAD, and its Berry phases, 2 runs (4 atoms): 103 to 112 s each on 8 vCPUs (Intel Xeon).", "LDA single points in our DFT code, with a search for lower electronic states (60 atoms): 60 s on 16 vCPUs (Intel Xeon 6975P-C).", "HSE06 relaxation of the unit cell in our DFT code, with starts or steps proposed by the learned potential PET-MAD, 2 runs (4 atoms): 68 to 84 s each on 8 vCPUs (Intel Xeon).", "HSE06 single points in our DFT code, with a search for lower electronic states (60 atoms): 33 s on one H100.", "r²SCAN relaxation of the unit cell in our DFT code, with starts or steps proposed by the learned potential PET-MAD, and its Berry phases, 2 runs (4 atoms): 33 to 36 s each on 8 vCPUs (AMD EPYC).", "r²SCAN relaxations and elastic bands of a clean wall in our DFT code, with starts or steps proposed by the learned potential PET-MAD, 2 runs (60 atoms): 957 to 2,879 s each on 16 vCPUs (AMD EPYC, Intel Xeon).", "r²SCAN single points in our DFT code, with a search for lower electronic states (60 atoms): 173 s on 16 vCPUs (Intel Xeon 6975P-C).", "PBEsol relaxation of the unit cell in our DFT code, with starts or steps proposed by the learned potential PET-MAD, and its Berry phases, 2 runs (4 atoms): 54 to 64 s each on 8 vCPUs (AMD EPYC, Intel Xeon).", "PBEsol relaxations and elastic bands of a clean wall in our DFT code, with starts or steps proposed by the learned potential PET-MAD, 2 runs (60 atoms): 726 to 1,695 s each on 16 vCPUs (AMD EPYC, Intel Xeon 6975P-C).", "PBEsol single points in our DFT code, with a search for lower electronic states (60 atoms): 45 s on 16 vCPUs (AMD EPYC)."]}